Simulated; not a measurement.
{"formula": "CuI", "space_group": "F-43m", "property": "the optical frequencies, with the atoms that move in each", "method": {"name": "lattice dynamics at Γ, starting from the crystal as relaxed in LDA", "program": "our DFT code", "run_in": "LDA", "as_run": ["Our DFT code calculated the vibrations at Γ by perturbation theory in LDA, for the relaxed crystal."], "in_general": "The harmonic frequencies at the zone centre of the primitive cell are calculated in the ground state's own method and magnetic order, for a metal or an insulator. They leave out the longitudinal shift, anharmonicity and the rest of the zone, so they can't show that a crystal is stable. Against 15 or more crystals' measurements, r²SCAN's and HSE06's highest frequency was typically 2 or 3% off, more if soft. Our DFT code gives the force constants, or VASP the forces on displaced atoms, from which our own scripts take them. The scripts impose the crystal's symmetry and the acoustic sum rule, and find the modes."}, "notes": ["Our DFT code calculated the vibrations at Γ by perturbation theory in LDA, for the relaxed crystal."], "structure": {"cell": {"a": 5.864}, "sites": [["Cu", "4a", 0, 0, 0], ["I", "4c", 0.25, 0.25, 0.25]], "relaxed_in": "LDA", "starting_structure": "a measured one from the Crystallography Open Database"}, "values": {"lowest_optical_vibration_at_Γ_in_cm⁻¹": 155, "highest_vibration_at_Γ_without_the_longitudinal_shift_in_cm⁻¹": 155}, "notes_on_the_results": {"notes": ["Optical vibrations at Γ in cm⁻¹: 155 (×3). Its kinetic energy is 67% Cu and 33% I. In a polar crystal these are the transverse frequencies.", "Each element's frequency in cm⁻¹, if one of its atoms moved in every primitive cell, all in step, with the other atoms held, as a root mean square over sites and directions: Cu 127 and I 90. The root mean square of all the frequencies at Γ, with the three acoustic ones as zero, is 110 cm⁻¹."]}, "run_times": {"this_calculation": ["Our DFT code, LDA DFPT Γ-point phonons with their ground state (2 atoms, 432 k-points): 5 s on 4 vCPUs (Intel Xeon)."]}}